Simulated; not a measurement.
{"formula": "Ba3CuRu2O9", "space_group": "C2/m", "property": "magnetic ground state among collinear orders", "method": {"name": "r²SCAN+U (U = 3 eV on Cu)", "program": "dft", "known_error": "It can choose the wrong order, or give one to a crystal that really has none, and on three antiferromagnets of divalent Cu in our tests, r²SCAN with a U made the strongest coupling 1.3 to 1.9 times the measured one. Its competing phases and elements may have used any of our builds. Put on one zero, their energies agreed within 0.13 meV per atom in nine of ten, but about one magnetic run in fifty ended in another state."}, "notes": ["The moments are spins alone, and a site's is that within a sphere whose radius is about 0.4 of its atom's shortest bond. That holds only a third to three quarters of a 4d or 5d ion's spin.", "A label such as O3 counts that element's sites, in the structure's order.", "Where Cu is beyond divalent, the gap and the moments can be false: r²SCAN with a U gave both to LaCuO₃, whose films are paramagnetic metals (Wang et al., arXiv:2504.07369, 2025).", "With a U, an order of the d orbitals can distort a crystal far more than it really does."], "caution": "Some of these results are doubtful; see the notes after them.", "values": {"magnetic_order": "antiferromagnetic", "kind_of_order_is_decided_in_this_method": true, "net_moment_μB_per_formula_unit": 0.0, "site_moments_μB": {"Cu": [0.73, -0.73], "Ru": [1.38, -1.38], "O3": [0.19, -0.19], "O4": [0.21, -0.21]}, "list_of_orders": [{"order": "the ground state's order (spins opposed in none of the Cu–Ru pairs at 3.93 Å, all of the Ru–Ru pairs at 4.04 Å, all at 4.17 Å and none of the Cu–Ru pairs at 4.21 Å)", "energy_meV_per_magnetic_atom": -66}, {"order": "spins opposed in half of the Cu–Ru pairs at 3.93 Å, all of the Ru–Ru pairs at 4.04 Å, all at 4.17 Å and half of the Cu–Ru pairs at 4.21 Å", "energy_meV_per_magnetic_atom": -62}, {"order": "spins opposed in none of the Cu–Ru pairs at 3.93 Å, all of the Ru–Ru pairs at 4.04 Å, none at 4.17 Å and all of the Cu–Ru pairs at 4.21 Å", "energy_meV_per_magnetic_atom": -57}, {"order": "spins opposed in all of the Cu–Ru pairs at 3.93 Å, all of the Ru–Ru pairs at 4.04 Å, all at 4.17 Å and all of the Cu–Ru pairs at 4.21 Å", "energy_meV_per_magnetic_atom": -42}, {"order": "parallel spins", "energy_meV_per_magnetic_atom": 0}, {"order": "Cu opposed to Ru (spins opposed in all of the Cu–Ru pairs at 3.93 Å, none of the Ru–Ru pairs at 4.04 Å, none at 4.17 Å and all of the Cu–Ru pairs at 4.21 Å)", "energy_meV_per_magnetic_atom": 31}]}, "structure": {"cell": {"a": 10.049, "b": 5.594, "c": 7, "beta": 93.11}, "sites": [["Ba", "2a", 0, 0, 0], ["Ba", "4i", 0.3322, 0, 0.6627], ["Cu", "2c", 0, 0, 0.5], ["Ru", "4i", 0.3373, 0, 0.1684], ["O", "2b", 0, 0.5, 0], ["O", "4e", 0.25, 0.25, 0], ["O", "4i", 0.1873, 0, 0.3175], ["O", "8j", 0.079, 0.2535, 0.6738]], "relaxed_in": "r²SCAN+U (U = 3 eV on Cu)", "starting_structure": "a calculated one from the Alexandria database"}, "ground_state": {"method": "r²SCAN+U", "program": "dft", "energy_above_hull_meV_per_atom": 14}, "notes_on_the_results": {"notes": ["By their coarse meshes of k-points, the list's energies can be several meV off.", "The crystal's relaxation began in space group P-3m1 with 15 atoms in the primitive cell, and didn't keep that symmetry.", "The crystal lies 14 meV per atom above another structure of this formula, one from the Materials Project in space group P2_1/m.", "Spins are parallel out to 3.93 Å, and opposed in all of the Ru–Ru pairs at 4.00 Å and in all at 4.13 Å. The spins form (001) layers 2.4 Å apart, three up and three down. The pairs that O bridges at over 140° are Cu–O–Ru at 3.93 Å (177°) and 4.21 Å (180°), all parallel; and Ru–O–Ru at 4.00 Å (180°) and 4.13 Å (180°), all opposed.", "This is the lowest state found from 14 collinear starts. The list's distances and energies, per Cu or Ru atom, are from rougher runs with fewer k-points, on the structure relaxed from parallel spins. With the two compared states relaxed and with the full k-points, this state lies 72 meV per Cu or Ru atom below parallel spins. The list leaves out further states, from −49 up. In the list, the state at +31 is a metal.", "The electrons with a U may settle in several states, and this is the lowest that a search found in this cell. The orbitals with a U have less symmetry than the starting structure, and the atoms were free to follow. A run that starts from free atoms' orbitals, with high parallel spins, ends instead in a metal. That lies 12 meV per atom above the lowest state that a search of the orbitals finds, with both on a starting guess that a learned potential had relaxed and DFT hadn't.", "The crystal has moments on Ru, which has no U, and in our tests on such compounds the gap in r²SCAN+U was typically a third of HSE06's.", "The ground state leaves out spin–orbit coupling, which is strong on Ru, and can change or remove the moments, and with them the order and any gap."]}}